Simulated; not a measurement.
{"material": "amorphous SiO₂/largely crystalline HfO₂ with an oxide layer of In", "family": "dipole layers between amorphous silica and largely crystalline hafnia", "design": {"dopant": "In", "codopant": null, "share": 50}, "added_cations_1e14_per_cm2": {"In": 7.26}, "method": "Learned potentials made this structure. NEP89 quenched the two films, and PET-MAD relaxed them, and then, with every mass set to 25 u, melted the middle of the stack at 5000 K, held it at 3200 K for 4.5 ps, cooled it to 1400 K in 9 ps and then to 100 K, and relaxed it. r²SCAN at 500 eV (PAW, Γ point, dipole correction) then relaxed it for up to 12 steps, towards 0.12 eV/Å. Atoms tagged 0 stayed where the potentials put them, and those tagged 2 moved as one body. The undoped stacks' and crystalline oxides' values were calculated beforehand in the DFT code, with the same PAW files. A threshold shift is the vacuum step of a blank, which is the same stack with a layer of HfO₂, less this stack's.", "check_against_measurements": "This method missed its check: for six elements, differences between mean shifts were 0.32 V off, where 0.25 was allowed and predicting no change gives 0.44. That supports a large change's direction, and not its size. The other quantities are unchecked. No measured shift was compared for In.", "limits": "There is no silicon channel, gate metal or fixed charge, and the layer was put at the interface by hand. The potentials have no explicit long-range electrostatics. PET-MAD's energies favour large dipoles more than r²SCAN's do, so it probably exaggerates differences between layers. The slab's free faces can set its gap. The melt's height is fixed by an assumed volume for each oxide, which the added thickness mostly repeats.", "note": "This is one small glass. Its step scatters from glass to glass by 0.6 to 1.2 V, depending on the layer, so only the mean of many is a prediction. A state's shares are as the DFT code divides it among the atoms, and another division would give other shares.", "zero_of_the_shifts": "The blank only adds HfO₂ to HfO₂, which should shift nothing, yet its vacuum step lies 0.26 ± 0.05 V from that of the stack with no layer, for an unknown cause. So the zero of these shifts is unsure by about that much, and those from the blank were mostly more negative than the measured ones. This layer's mean shift is negative from the blank and positive from the stack with no layer, so the calculation doesn't show which way it moves a threshold.", "threshold_shift_of_all_cells_V": {"mean": -0.026, "standard_error": 0.066, "cells": 124, "mean_from_the_stack_with_no_layer": 0.25}, "r2SCAN": {"vacuum_step_hafnia_less_silica_eV": -1.073, "slab_gap_eV": 2.549, "highest_filled_state_shares": {"Si": 0.0, "O": 0.94, "Hf": 0.06, "In": 0.0}, "lowest_empty_state_shares": {"Si": 0.04, "O": 0.51, "Hf": 0.03, "In": 0.42}, "threshold_shift_V": -0.087, "largest_force_left_eV_per_angstrom": 0.268, "dopants": {"In": {"effective_coordination_number": 4.92, "oxygen_bond_angstrom": 2.134, "share_of_its_oxygens_on_Si": 0.42, "share_of_its_oxygens_on_Hf": 0.58}}, "Si_O_Si_bridges": 42, "oxygens_on_one_Si": 12, "O_O_bonds": 0}, "structure_from_the_learned_potentials": {"cell_angstrom": [10.5, 10.5, 29.0], "elements": "Si Si O O Si O Si O Si Si O O O O O O Si O O Si O O Si O O O O O Si O O O O Si O O Si Si O O Si O Si Si O O Si Si O O O O O O Si O O O O O O O Si O O Si O Si Si O O Si O O O O O O Hf O Hf O O O Hf O O O O O O O Hf O O Hf O O O Hf O Hf Hf Hf Hf O Hf O Hf Hf O Hf O O O O O Hf O O Hf Hf O O Hf Hf O O O O O O O O O Hf Hf O O O Hf O Hf Hf O In O O In O O O In O O O O In In In In O In O", "tags": "01010000111000011101111001001111111001100001110001010110001110011110111022211112211121111122122211112122122121122121211221212111121112221121111211111111111111111111", "positions_angstrom": [[4.026, 0.804, 6.039], [4.223, 4.429, 15.51], [7.85, 9.579, 5.192], [8.004, 6.186, 9.744], [6.425, 9.243, 5.95], [7.815, 1.216, 8.406], [9.622, 6.257, 5.868], [5.628, 2.714, 8.686], [4.796, 7.995, 10.713], [2.734, 2.445, 10.8], [0.911, 7.912, 13.5], [0.784, 2.546, 5.348], [5.471, 4.987, 5.399], [0.204, 5.222, 5.167], [9.85, 6.064, 7.486], [5.931, 7.789, 9.545], [7.118, 2.378, 9.28], [3.44, 7.517, 10.004], [6.724, 6.075, 7.46], [6.548, 6.368, 9.046], [10.311, 4.719, 9.737], [1.467, 6.576, 8.707], [8.697, 4.777, 10.113], [9.876, 7.841, 5.521], [8.093, 5.905, 5.358], [8.047, 3.683, 9.108], [2.8, 4.302, 5.287], [1.184, 4.244, 7.36], [6.555, 7.288, 12.927], [7.113, 2.043, 10.859], [1.941, 9.475, 8.962], [2.054, 1.639, 9.539], [3.906, 9.93, 19.114], [4.692, 4.008, 8.985], [5.556, 5.211, 9.611], [3.598, 0.368, 7.572], [8.024, 10.09, 8.316], [1.947, 7.922, 9.521], [0.331, 4.971, 13.781], [4.524, 2.376, 5.882], [1.084, 0.961, 5.651], [5.212, 10.276, 5.566], [9.383, 9.387, 5.762], [8.366, 9.306, 11.465], [8.636, 4.423, 11.678], [3.682, 1.427, 11.644], [1.238, 4.073, 5.748], [2.177, 0.593, 8.361], [4.113, 4.438, 7.54], [3.888, 5.084, 17.001], [6.049, 7.687, 5.552], [5.242, 7.048, 11.951], [2.629, 0.649, 5.17], [8.277, 9.534, 9.837], [7.573, 1.524, 12.335], [6.734, 9.429, 7.552], [9.28, 9.691, 7.368], [1.032, 0.646, 7.238], [7.758, 7.905, 11.972], [1.649, 3.096, 11.752], [1.049, 7.871, 10.885], [10.432, 10.447, 5.069], [4.257, 4.004, 5.982], [9.024, 2.0, 12.909], [6.666, 4.821, 17.864], [0.87, 8.852, 12.154], [7.499, 10.43, 12.24], [0.467, 5.274, 8.38], [3.651, 10.443, 12.329], [9.907, 9.522, 11.99], [4.559, 9.488, 11.343], [6.55, 6.152, 5.865], [5.447, 9.845, 23.119], [7.913, 8.426, 21.776], [2.898, 9.969, 23.232], [1.385, 6.52, 15.774], [8.655, 8.522, 17.848], [0.167, 1.273, 21.232], [7.935, 6.634, 17.78], [10.421, 9.997, 23.275], [9.749, 1.422, 22.922], [9.182, 6.706, 15.979], [0.151, 8.279, 21.222], [1.003, 8.268, 17.692], [9.516, 4.76, 22.789], [1.028, 1.185, 17.66], [9.127, 10.308, 19.365], [9.287, 6.61, 19.366], [8.962, 1.449, 17.308], [0.207, 4.844, 21.216], [3.009, 6.626, 23.16], [7.937, 4.574, 21.605], [4.93, 1.28, 19.052], [0.513, 3.085, 23.069], [8.382, 6.452, 23.25], [6.669, 10.03, 21.549], [6.284, 7.997, 17.28], [5.346, 8.399, 21.048], [5.369, 5.009, 21.119], [2.361, 6.608, 17.638], [5.477, 1.37, 21.313], [5.174, 8.325, 18.971], [4.152, 8.309, 22.67], [1.842, 3.081, 21.543], [7.732, 10.315, 17.463], [2.665, 8.336, 21.256], [1.554, 10.032, 21.626], [3.626, 1.218, 17.411], [4.204, 1.122, 22.923], [10.255, 1.442, 19.173], [9.199, 4.882, 17.592], [9.574, 8.101, 22.827], [0.322, 6.512, 23.131], [3.944, 6.668, 19.018], [2.743, 4.874, 21.315], [6.565, 1.854, 18.087], [5.73, 1.813, 23.931], [5.083, 5.002, 19.066], [1.227, 10.019, 19.555], [8.6, 3.032, 23.631], [6.878, 6.401, 21.732], [10.48, 4.796, 19.184], [7.988, 0.942, 22.201], [9.104, 3.113, 19.26], [4.272, 5.01, 22.824], [10.32, 4.909, 15.796], [4.176, 0.033, 13.876], [1.243, 3.064, 19.541], [1.406, 9.987, 15.747], [3.428, 3.086, 22.993], [4.3, 3.183, 19.229], [6.599, 6.725, 19.588], [5.716, 3.745, 15.418], [5.501, 6.838, 23.106], [2.682, 1.218, 21.401], [1.636, 6.536, 21.562], [7.931, 3.244, 17.462], [6.457, 10.058, 19.366], [5.96, 4.365, 23.611], [6.084, 0.125, 16.164], [2.322, 10.034, 17.697], [9.069, 9.944, 15.736], [10.167, 8.507, 19.191], [6.79, 2.879, 22.691], [6.182, 8.363, 14.039], [10.333, 3.503, 12.41], [2.087, 9.926, 12.268], [7.024, 5.939, 13.61], [2.025, 6.174, 13.824], [3.373, 3.018, 15.376], [3.861, 5.497, 14.34], [0.58, 2.952, 15.725], [2.257, 2.872, 17.212], [1.24, 4.762, 17.508], [8.527, 3.732, 15.509], [1.362, 6.43, 19.458], [6.481, 2.143, 13.406], [5.03, 1.6, 15.011], [5.128, 8.824, 15.61], [10.429, 1.017, 15.69], [7.238, 4.037, 13.922], [3.566, 8.383, 16.978], [10.497, 8.34, 15.581], [3.589, 3.625, 10.09]]}, "structure_after_r2SCAN": {"cell_angstrom": [10.5, 10.5, 29.0], "elements": "Si Si O O Si O Si O Si Si O O O O O O Si O O Si O O Si O O O O O Si O O O O Si O O Si Si O O Si O Si Si O O Si Si O O O O O O Si O O O O O O O Si O O Si O Si Si O O Si O O O O O O Hf O Hf O O O Hf O O O O O O O Hf O O Hf O O O Hf O Hf Hf Hf Hf O Hf O Hf Hf O Hf O O O O O Hf O O Hf Hf O O Hf Hf O O O O O O O O O Hf Hf O O O Hf O Hf Hf O In O O In O O O In O O O O In In In In O In O", "tags": "01010000111000011101111001001111111001100001110001010110001110011110111022211112211121111122122211112122122121122121211221212111121112221121111211111111111111111111", "positions_angstrom": [[4.026, 0.804, 6.039], [4.078, 4.712, 15.031], [7.85, 9.579, 5.192], [7.971, 6.18, 9.781], [6.425, 9.243, 5.95], [7.815, 1.216, 8.406], [9.622, 6.257, 5.868], [5.628, 2.714, 8.686], [4.779, 8.08, 10.586], [2.681, 2.527, 10.744], [0.937, 8.23, 13.263], [0.784, 2.546, 5.348], [5.471, 4.987, 5.399], [0.204, 5.222, 5.167], [9.85, 6.064, 7.486], [5.87, 7.793, 9.408], [7.128, 2.389, 9.26], [3.366, 7.546, 10.054], [6.724, 6.075, 7.46], [6.538, 6.358, 9.036], [10.292, 4.759, 9.748], [1.498, 6.557, 8.658], [8.683, 4.765, 10.116], [9.876, 7.841, 5.521], [8.093, 5.905, 5.358], [8.05, 3.697, 9.07], [2.8, 4.302, 5.287], [1.184, 4.244, 7.36], [6.581, 7.441, 12.822], [7.162, 2.06, 10.837], [1.951, 9.475, 8.897], [2.046, 1.66, 9.508], [3.535, 10.277, 18.489], [4.689, 4.013, 8.978], [5.56, 5.2, 9.626], [3.598, 0.368, 7.572], [8.024, 10.09, 8.316], [1.913, 7.93, 9.445], [0.119, 5.414, 13.282], [4.524, 2.376, 5.882], [1.084, 0.961, 5.651], [5.212, 10.276, 5.566], [9.383, 9.387, 5.762], [8.365, 9.352, 11.401], [8.543, 4.313, 11.667], [3.742, 1.578, 11.538], [1.238, 4.073, 5.748], [2.177, 0.593, 8.361], [4.113, 4.438, 7.54], [3.548, 5.248, 16.524], [6.049, 7.687, 5.552], [5.293, 7.204, 11.829], [2.629, 0.649, 5.17], [8.248, 9.496, 9.792], [7.53, 1.483, 12.316], [6.734, 9.429, 7.552], [9.28, 9.691, 7.368], [1.032, 0.646, 7.238], [7.894, 7.917, 11.935], [1.558, 3.101, 11.682], [0.9, 7.95, 10.718], [10.432, 10.447, 5.069], [4.257, 4.004, 5.982], [9.001, 1.886, 12.948], [6.323, 5.069, 17.44], [0.836, 9.062, 11.888], [7.415, 10.406, 12.156], [0.467, 5.274, 8.38], [3.626, 10.547, 12.068], [9.888, 9.762, 11.828], [4.572, 9.618, 11.106], [6.55, 6.152, 5.865], [5.072, 10.148, 22.558], [7.538, 8.729, 21.216], [2.522, 10.272, 22.672], [1.157, 6.746, 15.318], [8.169, 8.791, 17.401], [-0.218, 1.559, 20.67], [7.528, 6.899, 17.306], [10.045, 10.3, 22.715], [9.374, 1.726, 22.362], [8.949, 7.052, 15.486], [-0.224, 8.589, 20.654], [0.622, 8.589, 17.14], [9.141, 5.063, 22.229], [0.782, 1.599, 17.059], [8.795, 10.662, 18.754], [8.923, 6.902, 18.858], [8.715, 1.82, 16.7], [-0.169, 5.171, 20.664], [2.634, 6.93, 22.599], [7.562, 4.877, 21.045], [4.633, 1.545, 18.459], [0.138, 3.388, 22.508], [8.007, 6.755, 22.69], [6.294, 10.334, 20.989], [5.79, 7.976, 16.768], [4.946, 8.71, 20.49], [5.011, 5.269, 20.577], [2.03, 6.896, 17.128], [5.102, 1.673, 20.753], [4.798, 8.606, 18.426], [3.777, 8.612, 22.11], [1.467, 3.384, 20.983], [7.484, 10.662, 16.965], [2.29, 8.639, 20.696], [1.178, 10.335, 21.065], [3.398, 1.547, 16.664], [3.829, 1.426, 22.363], [9.976, 1.783, 18.58], [8.818, 5.211, 17.046], [9.199, 8.404, 22.267], [-0.053, 6.815, 22.571], [3.587, 6.938, 18.514], [2.367, 5.177, 20.755], [6.306, 2.123, 17.559], [5.355, 2.116, 23.37], [4.702, 5.253, 18.551], [0.853, 10.359, 18.959], [8.224, 3.335, 23.071], [6.503, 6.704, 21.172], [10.1, 5.074, 18.638], [7.613, 1.245, 21.641], [8.751, 3.408, 18.687], [3.896, 5.313, 22.264], [9.98, 5.311, 15.273], [4.015, 0.058, 13.654], [0.847, 3.38, 19.044], [1.031, 10.36, 15.187], [3.053, 3.39, 22.433], [3.972, 3.413, 18.696], [6.239, 7.037, 19.089], [5.538, 3.952, 15.076], [5.126, 7.142, 22.546], [2.307, 1.521, 20.841], [1.26, 6.839, 21.001], [7.591, 3.557, 16.882], [6.088, 10.332, 18.84], [5.585, 4.668, 23.05], [5.741, 0.251, 15.879], [1.94, 10.354, 17.106], [8.715, 10.189, 15.308], [9.768, 8.808, 18.636], [6.414, 3.182, 22.131], [6.225, 8.594, 13.842], [10.337, 3.493, 12.591], [2.068, 10.105, 11.834], [6.892, 6.088, 13.575], [1.905, 6.397, 13.411], [3.175, 3.374, 14.659], [3.795, 5.886, 13.943], [0.356, 3.193, 14.763], [1.952, 3.178, 16.378], [0.835, 4.928, 16.926], [8.338, 3.995, 14.978], [0.985, 6.706, 18.875], [6.391, 2.146, 13.293], [4.72, 1.774, 14.804], [4.813, 8.993, 15.135], [9.972, 1.319, 14.981], [7.013, 4.152, 13.398], [3.17, 8.647, 16.469], [10.209, 8.666, 15.069], [3.521, 3.715, 10.038]]}, "run_times": ["melt and quench of 2 cells with the learned potential PET-MAD, 64 runs (164 atoms): 2,241 to 4,167 s each on 4 vCPUs (AMD EPYC, Intel Xeon).", "r²SCAN relaxation, 127 runs (164 atoms): 98 to 1,196 s each on 16 vCPUs (AMD EPYC, Intel Xeon).", "HSE06 single point, 4 runs (164 atoms): 420 to 508 s each on 16 vCPUs (AMD EPYC)."]}